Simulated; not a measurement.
{"formula": "Zr5C3N2", "space_group": "R-3m", "property": "surface energy and work function", "of": {"face": "(1 0 -1 1)", "terminations": ["C, with Zr at 0.86 Å, N at 1.71 Å, Zr at 2.00 Å and Zr at 2.56 Å beneath it as cut", "N, with Zr at 0.85 Å, C at 1.14 Å, C at 1.71 Å, Zr at 2.00 Å and Zr at 2.57 Å beneath it as cut"]}, "method": {"name": "r²SCAN on a slab", "program": "dft", "known_error": "In our r²SCAN tests, work functions were 0.2 eV too low on average and up to 0.7 (37 faces of 16 crystals), and five elements' mean surface energies within 21% of measurement; compounds' are untested."}, "notes": ["The surface stress is rough: in our test on one face of a metal, it went from 0.8 to 1.9 N/m with the mesh and the thickness.", "The cut isn't flat, but goes round some atoms.", "The slab's two sides differ, so its energy and stress are their means, and any pair of numbers is in the order of the terminations.", "The slab is bare and stoichiometric. A learned potential (PET-OMat) chose its cut and starting positions, from which r²SCAN relaxed it, with its middle held. A reconstruction may have been missed, and no other thickness was tried."], "values": {"mean_surface_energy_J_per_m2": 3.22, "work_function_eV": [4.28, 4.79], "mean_tensile_surface_stress_averaged_over_directions_N_per_m": 0.0, "outer_atoms_move_out_from_slab_middle_A": [{"C": -0.28}, {"N": -0.33}]}, "structure": {"cell": {"a": 3.296, "c": 40.453}, "sites": [["Zr", "3a", 0, 0, 0], ["Zr", "6c", 0, 0, 0.1994], ["Zr", "6c", 0, 0, 0.3995], ["C", "3b", 0, 0, 0.5], ["C", "6c", 0, 0, 0.2988], ["N", "6c", 0, 0, 0.1002]], "relaxed_in": "r²SCAN", "starting_structure": "a calculated one, made by putting other elements into a structure from the Materials Project or the Crystallography Open Database and relaxing it with the learned potential PET-OMat", "slab": {"atoms": 40, "thickness_A": 11.4, "surface_cell": {"a": 3.3, "b": 13.62, "gamma": 97.0}}}, "ground_state": {"method": "r²SCAN", "program": "dft", "energy_above_hull_meV_per_atom": 8, "magnetic_order": "none"}, "notes_on_the_results": {"notes": ["The cut breaks 38.2 Zr–Zr (3.26 to 3.34 Å), 18.0 Zr–C (2.29 to 2.36 Å) and 11.2 Zr–N (2.34 to 2.35 Å) bonds per nm², for the two new faces together.", "Another cut of this face gives 3.02 J/m²."]}, "run_times": {"this_property": ["The learned potential PET-OMat, first guess at the structure, which DFT may not use (10 atoms): 8 s on 4 vCPUs (Intel Xeon).", "The learned potential PET-OMat, screening and relaxations of candidate slabs, 3 runs (at most 112 atoms): from 18 s (1 face) to 2.6 min (14 faces) on 16 vCPUs, summing to 3.6 min.", "r²SCAN relaxation in a fixed cell (50 atoms, 33 k-points, cell with vacuum, 5 steps): 4 s on one H100 GPU.", "r²SCAN single point (50 atoms, 68 k-points, cell with vacuum): 32 s on 16 vCPUs (AMD EPYC).", "r²SCAN single point (10 atoms, 1,904 k-points): 64 s on 4 vCPUs (AMD EPYC).", "r²SCAN relaxation in a fixed cell, 3 runs (cell with vacuum): from 21 s (20 atoms, 77 k-points, 5 steps) to 1.7 min (80 atoms, 18 k-points, 6 steps) on 16 vCPUs (AMD EPYC), summing to 3.4 min.", "r²SCAN single point, 6 runs: from 25 s (10 atoms, 1,564 k-points) to 99 s (80 atoms, 36 k-points, cell with vacuum) on 16 vCPUs (AMD EPYC), summing to 5.7 min.", "Together these used 3.6 vCPU-hours and 4 s of an H100.", "These runs were for 4 cuts of its faces together."]}}